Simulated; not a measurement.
{"formula": "SiAs2Te4", "space_group": "R-3m", "property": "phonon spectrum", "method": {"name": "harmonic phonons by finite displacements in r²SCAN+rVV10", "program": "Our DFT code for the forces and phonopy 4.13 for the interpolation, with our own scripts for the force constants and sums", "known_error": "In our tests of r²SCAN, 11 of 136 crystals with a measured structure had an imaginary mode, and in 7 crystals whose lowest mode was at 20i to 73i cm⁻¹, VASP's lay within 9 cm⁻¹ of it."}, "notes": ["The force constants are from frozen waves at 4 distinct wavevectors, on a superlattice that is at least 8 Å across.", "The electrons are smeared by 0.15 eV, which weakens any anomaly that comes from the Fermi surface.", "The zone's boundary is listed only where a wave doubles the cell.", "The dispersion's lines are in the reciprocal axes of the conventional cell, and run from Γ up to the wave that doubles the primitive cell. A point with * is interpolated, which is least sure for the lowest branches, and can make a real mode imaginary. On a superlattice under 10 Å across, a low mode with * can be off by half or more, as one was in our test of HfVGe.", "A negative frequency is an imaginary one.", "Wavevectors q are in the reciprocal axes of the conventional cell.", "The values leave out spin–orbit coupling."], "caution": "Some of these results are doubtful; see the notes after them.", "values": {"has_imaginary_modes": null, "highest_frequency_cm-1": 254, "optical_frequencies_at_gamma_cm-1": null, "frequencies_at_zone_boundary_cm-1": null, "dispersion_cm-1": null, "density_of_states": null, "mean_frequency_cm-1": null, "zero_point_energy_meV_per_atom": null, "vibrational_entropy_J_per_K_mol_atoms": null, "isochoric_heat_capacity_J_per_K_mol_atoms": null}, "structure": {"cell": {"a": 4.058, "c": 39.458}, "sites": [["Si", "3a", 0, 0, 0], ["As", "6c", 0, 0, 0.4227], ["Te", "6c", 0, 0, 0.1294], ["Te", "6c", 0, 0, 0.2918]], "relaxed_in": "r²SCAN+rVV10", "starting_structure": "a calculated one from the Alexandria database"}, "ground_state": {"method": "r²SCAN+rVV10", "program": "our DFT code", "energy_above_hull_meV_per_atom": 113, "magnetic_order": "none"}, "notes_on_the_results": {"notes": ["The imaginary modes weren't calculated again with more k-points, although too few can make one where the bands are steep.", "It isn't settled whether any mode is imaginary. The lowest calculated mode is 84i cm⁻¹ at Γ. It has 61% of its kinetic energy on As, 26% on Te and 13% on Si, and moves the atoms mostly perpendicular to c.", "This metal's bands cross so steeply that the k-mesh of its ground state shows a gap. In our test on such a metal, KMo₃Se₃, a strongly imaginary mode vanished with three times the k-points along its chains, so only the highest frequency counts as a value.", "The sums over the modes don't count as values, since they need every mode to be real, which is in doubt. With every imaginary mode, which is 0.7% of all, taken as a real one of the same size, the sums over the zone give a mean frequency of 106 cm⁻¹, a zero-point energy of 19.7 meV per atom, and at 298 K an entropy of 44.5 and a heat capacity of 24.3 J/(K·mol of atoms).", "It's calculated as a metal, without LO–TO splitting, so if the real crystal has a gap, the top of each band of modes may be too low.", "The remaining notes are on the crystal's structure and ground state.", "The ground state's bands, in r²SCAN+rVV10, touch or overlap only slightly, and that functional can close a real gap."]}, "run_times": {"this_property": ["Our DFT code, r²SCAN+rVV10 single point, 29 runs: from 8 s (7 atoms, 784 k-points) to 72 s (14 atoms, 392 k-points) on 16 vCPUs (AMD EPYC), summing to 24 min.", "phonopy, phonon spectrum and thermal properties from given force constants (7 atoms): 2 s on 4 vCPUs (AMD EPYC).", "phonopy, phonon density of states from given force constants (7 atoms): 2 s on 4 vCPUs (AMD EPYC).", "phonopy, phonon dispersion from given force constants (7 atoms): 1 s on 4 vCPUs (AMD EPYC).", "Together these used 6.5 vCPU-hours."]}}